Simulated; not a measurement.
{"formula": "CaAu6", "space_group": "C2/c", "property": "Bader charges", "method": {"name": "r²SCAN, with Bader's analysis of the density", "program": "our DFT code", "known_error": "In our tests on over 100 crystals, our DFT code's and VASP's mean charges of an element differed by 0.01 e in the median, and by about 0.3 e at most, in perchlorates, where our DFT code's match a calculation with all the electrons."}, "notes": ["Sites are numbered by element in the order of the structure's list, and are given only where an element's atoms differ by 0.05 e or more.", "A Bader charge is not an oxidation state: in a salt it's usually smaller, and in an alloy it also counts how the atoms share the space.", "Our own script averages the atoms' charges, and gives any maximum of the density on a bond between two like atoms of a non-metal or metalloid to those atoms.", "Electrons between the atoms, as in an electride, count as an atom's unless the density has a maximum there.", "The values leave out spin–orbit coupling."], "structure": {"cell": {"a": 7.772, "b": 7.822, "c": 9.131, "beta": 101.03}, "sites": [["Ca", "4e", 0, 0.1914, 0.25], ["Au", "8f", 0.0985, 0.4338, 0.6347], ["Au", "8f", 0.1515, 0.1825, 0.87], ["Au", "8f", 0.1964, 0.0778, 0.5825]], "relaxed_in": "r²SCAN", "starting_structure": "a calculated one from the Open Quantum Materials Database"}, "values": {"mean_charges_e": {"Ca": 1.5, "Au": -0.25}, "charges_of_unlike_sites_e": {"Au1": -0.22, "Au2": -0.21, "Au3": -0.32}, "mean_basin_volumes_Å3": {"Ca": 13.2, "Au": 20.5}}, "ground_state": {"method": "r²SCAN", "program": "our DFT code", "energy_above_hull_meV_per_atom": 0, "magnetic_order": "none"}, "run_times": {"this_property": ["Our DFT code, r²SCAN single point with Bader charges (14 atoms, 384 k-points): 29 s on 16 vCPUs (AMD EPYC)."]}}